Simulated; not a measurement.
{"formula": "Nb4Mo2Ge3C3", "space_group": "C2/c", "property": "relaxed structure and formation energy", "method": {"name": "r²SCAN", "program": "dft", "known_error": "On alloys and other crystals with few anions or none in our tests, it missed measured formation enthalpies by 0.05 eV per atom and volumes by 1.5% on average. Its competing phases and elements may have used any of our builds. Put on one zero, their energies agreed within 0.13 meV per atom in nine of ten, but about one magnetic run in fifty ended in another state."}, "notes": ["A learned potential took the relaxation's first steps, and DFT finished it. No distortion of lower symmetry was looked for, except any that an order of spins or orbitals brings, so the crystal may be unstable against one.", "The hull is built from a list of measured and predicted phases of these elements, in the same method. Most of those were relaxed by a learned potential and then loosely by DFT, which in a few left the potential's cell as it was.", "In our tests the cohesive energies of 22 transition metals missed by 0.4 eV per atom on average, and a compound carries its elements' errors in proportion.", "The states at the Fermi level are averaged over about 0.1 eV.", "A label such as Nb1 counts that element's sites, in the structure's order.", "The formation energy is relative to bcc Nb, bcc Mo, diamond Ge and graphite.", "Our list of phases has no other structure of this formula, so none was compared."], "values": {"formation_energy_eV_per_atom": -0.433, "energy_above_hull_meV_per_atom": 45, "cohesive_energy_eV_per_atom": 6.39, "band_gap_eV": 0.0, "states_at_fermi_level_per_eV_per_atom": 0.51, "unenhanced_sommerfeld_coefficient_mJ_per_K2_per_mol_of_atoms": 1.21, "density_g_per_cm3": 8.11, "volume_Å3_per_atom": 13.95, "magnetic_order": "none", "dimensions_of_bonding": 3, "is_polar": false, "nearest_neighbours_Å": {"Mo–C": 2.13, "Nb–C": 2.19, "Mo–Ge": 2.68}, "neighbours": {"Nb1 and Nb2": "3 C at 2.19 to 2.21 Å, 3 Ge at 2.71 to 2.72 Å, 4 Mo at 2.90 to 3.23 Å and 5 Nb at 3.03 to 3.23 Å", "Mo": "3 C (1 at 2.13 and 2 at 2.16 Å), 3 Ge (2 at 2.68 and 1 at 2.69 Å), 1 Mo at 2.79 Å and 8 Nb (2 at 2.90, 2 at 3.22 and 4 at 3.23 Å)", "Ge1 and Ge2": "2 Mo at 2.68 to 2.69 Å, 4 Nb at 2.71 to 2.72 Å and 2 Ge at 2.99 Å", "C1": "2 Mo at 2.13 Å and 4 Nb at 2.21 Å [CMo₂Nb₄ octahedron, angles 84 to 96°]", "C2": "2 Mo at 2.16 Å and 4 Nb (2 at 2.19 and 2 at 2.21 Å) [CMo₂Nb₄ octahedron, angles 80 to 96°]"}, "lowest_mixture_of_other_formulas": [{"formula": "Nb6C5", "space_group": "P3_112", "share_of_atoms": 0.531, "formation_energy_eV_per_atom": -0.702, "structure_is_by_analogy": true}, {"formula": "MoGe2", "space_group": "Pnma", "share_of_atoms": 0.303, "formation_energy_eV_per_atom": -0.144, "structure_is_from": "the Materials Project"}, {"formula": "Mo3Ge", "space_group": "Pm-3n", "share_of_atoms": 0.088, "formation_energy_eV_per_atom": -0.155, "structure_is_from": "the Materials Project"}, {"formula": "Nb5Ge3C", "space_group": "P6_3/mcm", "share_of_atoms": 0.079, "formation_energy_eV_per_atom": -0.606, "structure_is_from": "OQMD"}], "energy_above_that_mixture_meV_per_atom": 45}, "structure": {"cell": {"a": 9.672, "b": 5.585, "c": 12.809, "beta": 104.59}, "sites": [["Nb", "8f", 0.1151, 0.0847, 0.0963], ["Nb", "8f", 0.2186, 0.0831, 0.4036], ["Mo", "8f", 0.0553, 0.4166, 0.9161], ["Ge", "4e", 0, 0.892, 0.25], ["Ge", "8f", 0.1547, 0.4289, 0.251], ["C", "4c", 0.25, 0.25, 0], ["C", "8f", 0.0854, 0.2441, 0.4999]], "relaxed_in": "r²SCAN", "before_relaxation": {"source": "a calculated one from the Open Quantum Materials Database", "space_group": "C2/c", "cell": {"a": 9.653, "b": 5.571, "c": 13.037, "beta": 104.3}, "sites": [["Nb", "8f", 0.1149, 0.0845, 0.0957], ["Nb", "8f", 0.2185, 0.0835, 0.4042], ["Mo", "8f", 0.0554, 0.4161, 0.9158], ["Ge", "4e", 0, 0.8924, 0.25], ["Ge", "8f", 0.1545, 0.4298, 0.2507], ["C", "4c", 0.25, 0.25, 0], ["C", "8f", 0.0846, 0.2463, 0.5]]}}, "notes_on_the_results": {"notes": ["Through its 3 C, each Nb shares edges with 2 Nb and 1 Mo, and corners with 5 Nb (Nb–C–Nb 93 to 180°) and 4 Mo. Through its 3 C, Mo shares edges with 2 Nb and 1 Mo, and corners with 8 Nb and 1 Mo (Mo–C–Mo 180°). That count leaves out Ge.", "No lower state came from starting with parallel or opposed spins."]}, "run_times": {"relaxation_and_ground_state": ["The learned potential PET-MAD, first guess at the structure, which DFT may not use (24 atoms): 16 s on 4 vCPUs (AMD EPYC).", "r²SCAN single point, 12 runs: from 11 s (24 atoms, 96 k-points, light settings) to 59 s (48 atoms, 48 k-points, spin-polarised, light settings) on 16 vCPUs, summing to 5.2 min.", "r²SCAN relaxation, 2 runs (24 atoms): 31 s (144 k-points, 6 steps) and 44 s (288 k-points, 4 steps) on 16 vCPUs (Intel Xeon).", "r²SCAN single point with band energies (24 atoms, 144 k-points, bands at 194 k-points): 39 s on 16 vCPUs (AMD EPYC).", "Together these used 1.9 vCPU-hours."]}}